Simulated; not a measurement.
{"formula": "MnPd12Ag3", "space_group": "P4/mmm", "property": "relaxed structure and formation energy", "method": {"name": "r²SCAN", "program": "dft", "known_error": "On magnetic metals in our tests, it missed measured formation enthalpies by 0.08 eV per atom and volumes by 2% on average. Its competing phases and elements may have used any of our builds. Put on one zero, their energies agreed within 0.13 meV per atom in nine of ten, but about one magnetic run in fifty ended in another state."}, "notes": ["A learned potential took the relaxation's first steps, and DFT finished it. No distortion of lower symmetry was looked for, except any that an order of spins or orbitals brings, so the crystal may be unstable against one.", "The hull is built from a list of measured and predicted phases of these elements, in the same method. Most of those were relaxed by a learned potential and then loosely by DFT, which in a few left the potential's cell as it was.", "In our tests the cohesive energies of 22 transition metals missed by 0.4 eV per atom on average, and a compound carries its elements' errors in proportion.", "The states at the Fermi level are averaged over about 0.1 eV.", "A label such as Pd1 counts that element's sites, in the structure's order.", "The formation energy is relative to antiferromagnetic δ-Mn (lower in r²SCAN than its usual form), fcc Pd (ferromagnetic in r²SCAN, unlike the real metal; the moments lower that metal by about 10 meV per Pd atom) and fcc Ag.", "Our list of phases has no other structure of this formula, so none was compared.", "r²SCAN can give a metal moments that are too large, or that the real one lacks, and can choose the wrong order."], "caution": "Some of these results are doubtful; see the notes after them.", "values": {"formation_energy_eV_per_atom": -0.116, "energy_above_hull_meV_per_atom": 12, "cohesive_energy_eV_per_atom": 3.93, "band_gap_eV": 0.0, "states_at_fermi_level_per_eV_per_atom": 0.9, "unenhanced_sommerfeld_coefficient_mJ_per_K2_per_mol_of_atoms": 2.13, "density_g_per_cm3": 11.23, "volume_Å3_per_atom": 15.3, "magnetic_order": "ferromagnetic", "kind_of_order_is_decided_in_this_method": false, "net_moment_μB_per_formula_unit": 6.84, "dimensions_of_bonding": 3, "is_polar": false, "nearest_neighbours_Å": {"Mn–Pd": 2.74, "Pd–Pd": 2.74, "Pd–Ag": 2.79}, "neighbours": {"Mn": "12 Pd (8 at 2.74 and 4 at 2.79 Å) [cuboctahedron]", "Pd1": "8 Pd at 2.74 Å and 4 Mn at 2.79 Å [cuboctahedron]", "Pd2, Pd3 and Pd5": "4 Ag at 2.79 to 2.80 Å and 8 Pd at 2.79 to 2.80 Å [cuboctahedron]", "Pd4": "2 Mn at 2.74 Å, 8 Pd (2 at 2.74, 4 at 2.79 and 2 at 2.80 Å) and 2 Ag at 2.81 Å [cuboctahedron]", "Ag1 and Ag2": "12 Pd at 2.79 to 2.81 Å [cuboctahedron]"}, "shortest_distances_of_other_pairs_Å": {"Mn–Ag": 3.91, "Mn–Mn": 3.94, "Ag–Ag": 3.94}, "lowest_mixture_of_other_formulas": [{"formula": "MnPd10", "space_group": "C2/m", "share_of_atoms": 0.458, "formation_energy_eV_per_atom": -0.144, "structure_is_by_analogy": true}, {"formula": "PdAg", "space_group": "R-3m", "share_of_atoms": 0.375, "formation_energy_eV_per_atom": -0.076, "structure_is_from": "the Materials Project"}, {"formula": "MnPd7", "space_group": "Fm-3m", "share_of_atoms": 0.167, "formation_energy_eV_per_atom": -0.198, "structure_is_from": "OQMD"}], "energy_above_that_mixture_meV_per_atom": 12}, "structure": {"cell": {"a": 3.941, "c": 15.759}, "sites": [["Mn", "1a", 0, 0, 0], ["Pd", "1c", 0.5, 0.5, 0], ["Pd", "1d", 0.5, 0.5, 0.5], ["Pd", "2h", 0.5, 0.5, 0.2475], ["Pd", "4i", 0, 0.5, 0.121], ["Pd", "4i", 0, 0.5, 0.3741], ["Ag", "1b", 0, 0, 0.5], ["Ag", "2g", 0, 0, 0.2481]], "relaxed_in": "r²SCAN", "before_relaxation": {"source": "a calculated one from the Alexandria database", "space_group": "P4/mmm", "cell": {"a": 3.978, "c": 15.89}, "sites": [["Mn", "1a", 0, 0, 0], ["Pd", "1c", 0.5, 0.5, 0], ["Pd", "1d", 0.5, 0.5, 0.5], ["Pd", "2h", 0.5, 0.5, 0.247], ["Pd", "4i", 0, 0.5, 0.1201], ["Pd", "4i", 0, 0.5, 0.3738], ["Ag", "1b", 0, 0, 0.5], ["Ag", "2g", 0, 0, 0.2474]]}}, "notes_on_the_results": {"notes": ["The magnetic order is undecided, since the lowest states are too close to rank with confidence."]}, "run_times": {"relaxation_and_ground_state": ["The learned potential PET-OMat, first guess at the structure, which DFT may not use (16 atoms): 10 s on 4 vCPUs (AMD EPYC).", "r²SCAN single point, 2 runs (16 atoms, spin-polarised): 20 s (32 k-points) and 48 s (196 k-points, light settings) on 4 vCPUs (AMD EPYC).", "r²SCAN single point, 11 runs (spin-polarised): from 16 s (16 atoms, 256 k-points, light settings) to 6.5 min (64 atoms, 64 k-points, light settings) on 16 vCPUs, summing to 13 min.", "r²SCAN relaxation, 4 runs (spin-polarised): from 29 s (16 atoms, 196 k-points, 5 steps) to 3.4 min (32 atoms, 576 k-points, 4 steps) on 16 vCPUs, summing to 6.0 min.", "r²SCAN single point with band energies (16 atoms, 1,152 k-points, bands at 111 k-points, spin-polarised): 61 s on 16 vCPUs (AMD EPYC).", "Together these used 5.5 vCPU-hours."]}}